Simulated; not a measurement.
{"formula": "Ba4Hf3O10", "space_group": "I4/mmm", "property": "point defect", "of": {"defect": "interstitial Hf"}, "method": {"name": "DD-RSH-CAM supercell at one k-point, with the atoms held where r²SCAN left them after a search in PBEsol, and corrected for its size", "program": "VASP 6.6.1, with our DFT code for the band gap and the permittivities, and pydefect 0.10.1 for the correction", "known_error": "This sort of defect wasn't checked systematically, but donors' levels deeper than 0.1 eV were 0.4 eV from measured ones on average, and anion vacancies' 0.2 eV."}, "notes": ["Charges from +4 to +2 were calculated, in a supercell of 85 atoms whose images lie 9.3 Å apart. There, at one mean-value k-point, away from Γ, VASP relaxed eight defect structures with PBEsol, and then, with r²SCAN, the best at each charge that the defect held. A relaxation stops, often at its first step in the second functional, once it is predicted to gain under 4 meV more in the first or 8 meV in the second, and that gain is counted. One that runs out of steps may have up to 50 meV left. The size correction (after Kumagai and Oba) uses a static permittivity of 24 to 35 by axis.", "Where Hf has a partly filled d or f shell, its levels are less sure, since its structures and spins are r²SCAN's, and a hybrid too can misplace such a shell.", "Only its likeliest places were calculated, so a lower one may have been missed. Only the nearest neighbours are listed, so longer bonds may be left out.", "The remaining notes are on the crystal's structure and ground state.", "The gap in r²SCAN is typically 20 to 30% too narrow, by our tests."], "caution": "Some of these results are doubtful; see the notes after them.", "structure": {"cell": {"a": 4.175, "c": 30.163}, "sites": [["Ba", "4e", 0, 0, 0.2963], ["Ba", "4e", 0, 0, 0.4312], ["Hf", "2a", 0, 0, 0], ["Hf", "4e", 0, 0, 0.1394], ["O", "4c", 0, 0.5, 0], ["O", "4e", 0, 0, 0.0693], ["O", "4e", 0, 0, 0.2082], ["O", "8g", 0, 0.5, 0.1386]], "relaxed_in": "r²SCAN", "starting_structure": "a calculated one from the Alexandria database"}, "values": {"host_band_gap_eV": 6.43, "stable_charges": null, "transition_levels": [{"charges": "+4/+2", "above_valence_band_eV": 5.37, "below_conduction_band_eV": 1.06}, {"charges": "+2/+1", "above_valence_band_eV": null, "below_conduction_band_eV": null}, {"charges": "+1/0", "above_valence_band_eV": null, "below_conduction_band_eV": null}]}, "ground_state": {"method": "r²SCAN", "program": "our DFT code", "energy_above_hull_meV_per_atom": 0, "magnetic_order": "none"}, "notes_on_the_results": {"notes": ["VASP then ran DD-RSH-CAM on four of the defect's structures and on the perfect cell, with the atoms held. Those are the states that were stable in r²SCAN or might become so, and the hybrid hasn't tested any other charge. The valence-band top is the perfect cell's highest level, moved by r²SCAN's step from its k-point to the true top, and the gap of 6.4 eV is DD-RSH-CAM's by our DFT code. These values leave out spin–orbit coupling, which narrows the ground state's gap by 0.04 eV. DD-RSH-CAM's share of exact exchange falls from 100% at short range to 24% at long range, which is the inverse of the crystal's electronic permittivity, and is half way between at 0.3 Å. Where a band edge is made of d levels whose shell isn't full, DD-RSH-CAM's gap can be far too wide: by 1 to 3 eV in the monoxides from MnO to NiO (Liu et al., 2020, J. Phys.: Condens. Matter 32, 015502). In our tests it is 0.7 eV too wide in TiO₂, whose shell is empty, and in LiCoO₂, whose cobalt has no moment, it is 6.5 eV where HSE06 gives 4.2.", "As the Fermi level rises through the gap, the defect's charge seems to go from +4 to +2, then +1, then 0. (+4/+2) lies 5.37 eV above the valence-band top and 1.06 eV below the conduction-band bottom. It takes more than one electron at once, but there the charge +3 lies 0.09 eV higher, so near that a negative U isn't shown. (+2/+1) isn't settled: at a charge of +1, its electron might trap itself in so polar a crystal, and no distortion that would trap it was calculated. (+1/0) isn't settled: at a charge of +1, its electron might trap itself in so polar a crystal, and no distortion that would trap it was calculated. It isn't known whether the defect can turn negative.", "Counting from the valence-band top, the study from r²SCAN's energies, in HSE06's gap of 5.2 eV, has (+4/+3) at 4.46 eV; (+3/+2) unsettled at 4.89 eV; (+2/+1) not settled; (+1/0) not settled. That puts (+4/+3) 0.73 eV below HSE06's conduction-band bottom. That study's energy at a charge of +3 isn't plain r²SCAN's, whose self-interaction tends to spread a carrier. The trapped electron's energy is taken from its orbital, as calculated in the same structure without that carrier. Not all of that study's levels are settled.", "At a charge of +4, it has 4 O at 1.97 Å. At a charge of +2, it has 4 O at 2.03 Å, and 2 Ba atoms have moved 0.8 Å away from it.", "At a charge of +4, DD-RSH-CAM leaves a force of 0.8 eV/Å, net of any in the perfect cell, on an atom, so that state might gain up to some tenths of an eV by relaxing. With self-interaction taken out, the study in r²SCAN traps an electron 0.73 eV from the conduction-band bottom, at a charge of +3. Methods can differ by half an eV or more on such a carrier, even on one structure."]}, "run_times": {"this_property": ["Our DFT code, r²SCAN DFPT permittivity and Born charges with their ground state (17 atoms, 49 k-points, further k-points of its own for the field's response): 30 s on 16 vCPUs (Intel Xeon).", "Our DFT code, RPA@r²SCAN dielectric matrix at one q-point with its ground state (17 atoms, 9 k-points, 1,097 empty bands, 150 eV screening cutoff): 41 s on 16 vCPUs (AMD EPYC).", "Our DFT code, DD-RSH-CAM single point (17 atoms, 25 k-points): 45 s on 16 vCPUs (AMD EPYC).", "Our DFT code, DD-RSH-CAM's screened stand-in single point with band energies (17 atoms, 25 k-points, bands at 3 k-points): 94 s on 16 vCPUs (AMD EPYC).", "Our DFT code, r²SCAN single point (17 atoms, 49 k-points): 12 s on 4 vCPUs (AMD EPYC).", "Our DFT code, HSE06 single point with band energies (17 atoms, 25 k-points, bands at 3 k-points): 51 s on 16 vCPUs (AMD EPYC).", "Our DFT code, r²SCAN single point with band energies (17 atoms, 81 k-points, bands at 4 k-points): 15 s on 4 vCPUs (AMD EPYC).", "Our DFT code, r²SCAN DFPT Γ-point phonons, permittivity and Born charges with their ground state (17 atoms, 49 k-points, further k-points of its own for the field's response): 48 s on 16 vCPUs (AMD EPYC).", "pydefect, finite-size charge corrections, 21 runs: 2 to 7 s each on 4 vCPUs (AMD EPYC), summing to 67 s.", "Its runs, timed or not, include those on the perfect crystal, and the semilocal search for the defect's structures."]}}